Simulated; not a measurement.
{"formula": "ZnCrP2O7", "space_group": "P2_1/c", "property": "relaxed structure and formation energy", "method": {"name": "r²SCAN+U (U = 1 eV on Cr)", "program": "dft", "known_error": "On oxides and halides with a U in our tests, it missed measured formation enthalpies by 0.03 eV per atom and volumes by 1% on average. Its competing phases and elements may have used any of our builds. Put on one zero, their energies agreed within 0.13 meV per atom in nine of ten, but about one magnetic run in fifty ended in another state."}, "notes": ["A learned potential took the relaxation's first steps, and DFT finished it. No distortion of lower symmetry was looked for, except any that an order of spins or orbitals brings, so the crystal may be unstable against one.", "The hull is built from a list of measured and predicted phases of these elements, in the same method. Most of those were relaxed by a learned potential and then loosely by DFT, which in a few left the potential's cell as it was.", "The energies of the metals with a U, and of O₂, F₂ and Cl₂, each have a shift that is fitted to measured formation enthalpies.", "A label such as P1 counts that element's sites, in the structure's order.", "The formation energy is relative to hcp Zn, Cr's fitted energy, black P (measured enthalpies usually start from red P or else from white P, which lies higher) and O₂'s fitted energy.", "The relaxed crystal is itself among the listed phases, one from the Materials Project.", "In our tests on oxides, the gap in r²SCAN with a U missed measured ones by 0.5 eV on average, and was about as often too wide as too narrow.", "r²SCAN+U can choose the wrong magnetic order, or give one to a crystal that really has none."], "caution": "Some of these results are doubtful; see the notes after them.", "values": {"formation_energy_eV_per_atom": -2.294, "energy_above_hull_meV_per_atom": 40, "band_gap_eV": 2.18, "gap_is_direct": false, "least_direct_gap_eV": 2.2, "density_g_per_cm3": 3.82, "volume_Å3_per_atom": 11.52, "magnetic_order": "antiferromagnetic", "kind_of_order_is_decided_in_this_method": false, "net_moment_μB_per_formula_unit": 0.0, "dimensions_of_bonding": 3, "is_polar": false, "nearest_neighbours_Å": {"P–O": 1.5, "Zn–O": 1.93, "Cr–O": 2.0}, "neighbours": {"Zn": "5 O at 1.93 to 2.10 Å", "Cr": "6 O (4 at 2.00 to 2.09 and 2 at 2.42 to 2.50 Å)", "P1 and P2": "4 O at 1.50 to 1.61 Å", "O1": "1 P at 1.51 Å, 1 Zn at 2.02 Å (P–O–Zn 130°) and 1 Cr at 2.42 Å", "O2, O3 and O6": "1 P at 1.53 to 1.54 Å, 1 Cr at 2.07 to 2.09 Å and 1 Zn at 2.06 to 2.10 Å", "O4": "2 P at 1.58 and 1.61 Å (147° apart)", "O5": "1 P at 1.50 Å and 1 Zn at 1.93 Å (P–O–Zn 152°)", "O7": "1 P at 1.52 Å and 2 Cr at 2.00 and 2.50 Å"}, "shortest_distances_of_other_pairs_Å": {"Zn–Cr": 3.18, "Cr–Cr": 3.45}, "lowest_mixture_of_other_formulas": [{"formula": "CrPO4", "space_group": "Imma", "share_of_atoms": 0.545, "formation_energy_eV_per_atom": -2.47, "structure_is_from": "the Materials Project"}, {"formula": "Zn2P2O7", "space_group": "Pbcm", "share_of_atoms": 0.333, "formation_energy_eV_per_atom": -2.282, "structure_is_from": "the Materials Project"}, {"formula": "Zn3(PO4)2", "space_group": "C2/c", "share_of_atoms": 0.099, "formation_energy_eV_per_atom": -2.224, "structure_is_from": "the Materials Project"}, {"formula": "ZnP2", "space_group": "P4_12_12", "share_of_atoms": 0.023, "formation_energy_eV_per_atom": -0.331, "structure_is_from": "the Materials Project"}], "energy_above_that_mixture_meV_per_atom": 40}, "structure": {"cell": {"a": 7.026, "b": 8.318, "c": 9.218, "beta": 109.81}, "sites": [["Zn", "4e", 0.1887, 0.0658, 0.3134], ["Cr", "4e", 0.2604, 0.062, 0.8886], ["P", "4e", 0.0403, 0.7277, 0.9735], ["P", "4e", 0.431, 0.7435, 0.2515], ["O", "4e", 0.0035, 0.0883, 0.6374], ["O", "4e", 0.0472, 0.611, 0.3939], ["O", "4e", 0.1124, 0.2424, 0.4409], ["O", "4e", 0.2557, 0.6898, 0.095], ["O", "4e", 0.3795, 0.5963, 0.8022], ["O", "4e", 0.3801, 0.2504, 0.2964], ["O", "4e", 0.4492, 0.6099, 0.3675]], "relaxed_in": "r²SCAN+U (U = 1 eV on Cr)", "before_relaxation": {"source": "a calculated one from the Materials Project", "space_group": "P2_1/c", "cell": {"a": 7.106, "b": 8.453, "c": 9.347, "beta": 109.99}, "sites": [["Zn", "4e", 0.192, 0.0621, 0.3135], ["Cr", "4e", 0.2602, 0.0665, 0.8878], ["P", "4e", 0.0385, 0.7284, 0.9725], ["P", "4e", 0.4308, 0.7383, 0.2513], ["O", "4e", 0.0026, 0.0908, 0.6391], ["O", "4e", 0.0471, 0.6102, 0.3957], ["O", "4e", 0.1174, 0.2392, 0.4457], ["O", "4e", 0.251, 0.6892, 0.0964], ["O", "4e", 0.3834, 0.604, 0.807], ["O", "4e", 0.3837, 0.2449, 0.2999], ["O", "4e", 0.452, 0.6023, 0.3634]]}}, "notes_on_the_results": {"notes": ["The lowest orders that were compared lie within 1 meV per magnetic atom of each other, so in this method the crystal would order only below about 10 K, if at all, unless other pairs of spins couple more strongly.", "Through its 5 O, Zn shares edges with 2 Cr, and corners with 5 P. Through its 6 O, Cr shares edges with 2 Zn and 1 Cr, and corners with 6 P. Through its 4 O, P1 shares corners with 3 Zn, 3 Cr and 1 P (P–O–P 147°). Through its 4 O, P2 shares corners with 2 Zn, 3 Cr and 1 P (P–O–P 147°).", "Another structure of this formula, one from the Materials Project in space group P-1, lies 13 meV per atom below the crystal. That structure has a formation energy of −2.307 eV per atom and 11.1 Å³ per atom, and is listed with 22 atoms in its primitive cell. On its own mesh of k-points, that structure's gap is 2.5 eV in r²SCAN+U (a full calculation may find another magnetic order, and a gap that differs by about 1 eV).", "The Zn₂P₂O₇ in the mixture lies 3 meV per atom below a measured form, which is in space group C2/c (COD 2310787).", "The magnetic order is undecided, since the lowest states are too close to rank with confidence.", "Occupations of the d shells' natural orbitals, out of 1 for each spin, with U = 1 eV on Cr: Cr, majority 0.99 × 3, 0.97, 0.20 and minority 0.14, 0.07, 0.04 × 2, 0.03.", "The electrons with a U may settle in several states, and this is the lowest that a search found in this cell.", "The band gap is indirect, from a point near k = (0.2, 0, 0.2) to the zone-boundary point k = (0.5, 0, −0.5). The least direct gap lies at the zone-boundary point k = (0.5, 0, 0). Here k is in the reciprocal axes of the conventional cell."]}, "run_times": {"relaxation_and_ground_state": ["The learned potential PET-OMat, first guess at the structure, which DFT may not use (44 atoms): 11 s on 4 vCPUs (Intel Xeon).", "r²SCAN+U single point, 22 runs (spin-polarised): from 12 s (44 atoms, 24 k-points, light settings) to 87 s (44 atoms, 72 k-points) on 16 vCPUs (AMD EPYC), summing to 9.8 min.", "r²SCAN+U search for the lowest filling of the orbitals, 2 runs (44 atoms, 6 k-points, spin-polarised, light settings): 46 to 93 s each on 4 vCPUs (AMD EPYC).", "r²SCAN+U relaxation (44 atoms, 24 k-points, spin-polarised, 7 steps): 45 s on 16 vCPUs (AMD EPYC).", "r²SCAN+U single point with band energies, 2 runs (44 atoms, 72 k-points, spin-polarised): 1.8 min (bands at 74 k-points) and 1.9 min (bands at 45 k-points) on 16 vCPUs (AMD EPYC).", "Together these used 4.0 vCPU-hours."]}}